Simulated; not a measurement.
{"formula": "Pt3Bi2Sb2", "space_group": "P2_1/c", "property": "Mössbauer parameters", "of": {"nucleus": "121Sb"}, "method": {"name": "r²SCAN", "program": "dft", "known_error": "In our tests its isomer shifts missed 16 measured ones by 0.5 mm/s on average, and its quadrupole couplings missed 83 measured ones of various elements, three of them Sb's, by 10% in the median."}, "notes": ["The parameters are for atoms at rest. Velocities are for the γ ray of 37.13 keV. The coupling is eQVzz, for the ground level's tabulated quadrupole moment Q of −543 mb (Stone, IAEA, INDC(NDS)-0833, 2021).", "The isomer shift is against InSb, from the density at the nucleus by a straight line that is fitted to the measured shifts of 16 sites. In our tests that line put InSb itself at +0.47 mm/s, and not at zero. How well it ranks similar crystals hasn't been tested.", "Spin–orbit coupling is left out, which can move the gradients at and beside Pt, Bi and Sb. In our tests it moved some heavy elements' by next to nothing, and Bi's in Bi₂Se₃ by over half."], "values": {"sites": {"Sb": {"isomer_shift_mm_per_s": -0.51, "quadrupole_coupling_mm_per_s": -4.76, "Vzz_1e21_V_per_m2": 10.8, "asymmetry": 0.43, "Vzz_axis": "at 84° to its shortest bond (to Pt)"}}}, "structure": {"cell": {"a": 6.821, "b": 7.253, "c": 7.078, "beta": 106.95}, "sites": [["Pt", "2a", 0, 0, 0], ["Pt", "4e", 0.2774, 0.0309, 0.7437], ["Bi", "4e", 0.1385, 0.6594, 0.8828], ["Sb", "4e", 0.3714, 0.1539, 0.1192]], "relaxed_in": "r²SCAN", "starting_structure": "a calculated one from the Alexandria database"}, "ground_state": {"method": "r²SCAN", "program": "dft", "energy_above_hull_meV_per_atom": 61, "magnetic_order": "none"}, "notes_on_the_results": {"notes": ["By Löwdin's projections, Sb's valence shell holds 1.74 s and 3.23 p electrons, of which the p orbital along the axis of Vzz holds 1.03 electrons, and the two across it 1.10 each on average. These counts move charge from anions to cations, so they compare only between sites with like neighbours, and to about 0.03 electron. In our tests an imbalance of under 0.2 electron followed the gradient poorly. In a few test crystals an s electron was worth about −19 mm/s of shift, and a p electron +1."]}, "run_times": {"this_property": ["r²SCAN single point with electric field gradients, 2 runs (14 atoms): 16 s (280 k-points) and 19 s (576 k-points) on 16 vCPUs (AMD EPYC).", "r²SCAN single point (14 atoms, 280 k-points): 24 s on 16 vCPUs (AMD EPYC).", "Together these used 16 vCPU-minutes."]}}